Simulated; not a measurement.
{"formula": "AlTi4N3", "space_group": "P6_3/mmc", "property": "relaxed structure and ground state", "method": {"name": "r²SCAN", "program": "dft", "in_general": "The crystal is relaxed with density functional theory in a plane-wave PAW code, using r²SCAN, a meta-GGA functional, with spin. DFT starts from a learned potential's guess (PET-MAD or PET-OMat) where that lies near the starting structure, and from the starting structure too where the guess goes far. A few collinear magnetic orders are tried wherever a moment survives, and the relaxation keeps the starting symmetry unless such an order lowers it. All this is at 0 K, for perfectly ordered crystals, without zero-point energy, spin–orbit coupling, a Hubbard U or long-range dispersion forces."}, "structure": {"cell": {"a": 2.98, "c": 23.405}, "sites": [["Al", "2c", "1/3", "2/3", 0.25], ["Ti", "4e", 0, 0, 0.1544], ["Ti", "4f", "1/3", "2/3", 0.0539], ["N", "2a", 0, 0, 0], ["N", "4f", "1/3", "2/3", 0.6052]], "relaxed_in": "r²SCAN", "starting_structure": "a measured one from the Crystallography Open Database", "before_relaxation": {"space_group": "P6_3/mmc", "cell": {"a": 2.991, "c": 23.396}, "sites": [["Al", "2c", "1/3", "2/3", 0.25], ["Ti", "4e", 0, 0, 0.1547], ["Ti", "4f", "1/3", "2/3", 0.0542], ["N", "2a", 0, 0, 0], ["N", "4f", "1/3", "2/3", 0.605]]}}, "values": {"volume_Å3_per_atom": 11.25, "density_g_per_cm3": 4.81, "formation_energy_eV_per_atom": -1.639, "cohesive_energy_eV_per_atom": 6.23, "band_gap_eV": 0.0, "magnetic_order": "none"}, "measured": ["Measured at an unlisted temperature: a = 2.991 Å and c = 23.396 Å (Rawn et al., Materials Research Bulletin 35, 1785, 2000; COD 1526338). The relaxed volume is 0.7% smaller. In the measured cell, the relaxed fractional coordinates put every atom within 0.01 Å of its measured place."], "notes_on_the_results": {"notes": ["Relaxed AlTi₄N₃: space group P6_3/mmc, 16 atoms in the primitive cell, 11.25 Å³ per atom, 4.81 g/cm³", "Neighbours: Al has 6 Ti at 2.82 Å and 6 Al at 2.98 Å [anticuboctahedron]. Ti1 has 3 N at 2.07 Å, 3 Al at 2.82 Å and 9 Ti (3 at 2.91 and 6 at 2.98 Å). Ti2 has 6 N (3 at 2.10 and 3 at 2.13 Å) and 12 Ti (3 at 2.91, 6 at 2.98 and 3 at 3.05 Å) [TiN₆ octahedron]. N1 has 6 Ti at 2.13 Å. N2 has 6 Ti (3 at 2.07 and 3 at 2.10 Å).", "Formation energy: −1.639 eV per atom, from fcc Al (space group Fm-3m), ω-Ti (space group P6/mmm, lower in r²SCAN than its usual form) and N₂ molecules.", "Magnetism: no moments. No lower state came from starting with parallel spins.", "Band gap (r²SCAN): none, as the valence and conduction bands overlap, by at least 0.35 eV. The density of states at the Fermi level, averaged over about 0.1 eV, is 0.15 per eV per atom."]}, "run_times": {"this_calculation": ["r²SCAN single point, 4 runs (16 atoms): from 7 s (288 k-points, light settings) to 38 s (288 k-points, spin-polarised, light settings) on 4 vCPUs (AMD EPYC), summing to 91 s.", "r²SCAN single point (16 atoms, 867 k-points): 5 s on 16 vCPUs (AMD EPYC).", "r²SCAN relaxation (16 atoms, 294 k-points, 6 steps): 21 s on 16 vCPUs (AMD EPYC).", "r²SCAN single point with band energies, 2 runs (16 atoms, 338 k-points): 10 s (bands at 122 k-points) and 13 s (bands at 363 k-points) on 16 vCPUs (AMD EPYC).", "r²SCAN single point with band energies, 2 runs (16 atoms, 338 k-points): 10 s (bands at 14 k-points) and 11 s (bands at 24 k-points) on 4 vCPUs (AMD EPYC).", "Together these used 21 vCPU-minutes."]}}